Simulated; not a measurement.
{"series": "MoOBr3*, on the clean faces of conductors", "what_changes": "the face", "about": "These values are gathered from the members' own records, and the series may have further members that aren't given here. A pair of members is compared in the methods that have both. The methods disagree on it if two put it in opposite orders, each by more than any stated margin, and it's otherwise too close to tell if one is within that margin. Signs are counted likewise. A percentage is null where the mean size is within the margin. Agreement between methods doesn't show that they're right.", "quantities": [{"quantity": "the energy of MoOBr3(g) → MoOBr3*, in eV", "methods_and_checks": ["Plane-wave PAW DFT. rev-vdW-DF2 made the structures and vibrations, from starts that learned potentials proposed, and r²SCAN+rVV10, optB88-vdW and RPBE are single points on those structures. optB88-vdW is close kin to rev-vdW-DF2, so their agreement shows little, and RPBE has no dispersion, so it binds large fragments too weakly. A star marks what is adsorbed. Each fragment is alone in its cell on a clean face, where a film that grows is crowded and rough. Energies are electronic, with no zero-point energy unless they say so. Against 9 binding energies of H, O and small molecules on Ru, Rh and Ir, derived from measurements, the mean absolute error was 0.33 eV (29% of the mean size) in rev-vdW-DF2, 0.49 (43%) in r²SCAN+rVV10, 0.33 (29%) in optB88-vdW and 0.29 (25%) in RPBE. In rev-vdW-DF2, all of them were too strong. RPBE's error is mostly that of NH₃ and two alkanes, which it binds too weakly or not at all. In rev-vdW-DF2, 7 differences between them of over 0.2 eV (0.61 on average) were 25% off, and 100% had the right sign. So rev-vdW-DF2 missed our pass mark (0.2 eV and 25%, with differences under 50% off and 85% right in sign). Trends between faces are barely tested. No measured case had a halogen, a precursor or a large ligand, or was on Mo or a compound. In all 26 whole reactions that were checked against tabulated enthalpies (of metal halides, carbonyls and RuO₄), all four methods put the way from the gaseous precursor to the film too far uphill, by a mean 1.6 to 1.9 eV a molecule (47% to 57% of the mean size). Their spread doesn't show this error, and how it's shared among the steps is unknown."], "members": [{"member": "Mo(110)", "rev-vdW-DF2": -5.92, "r²SCAN+rVV10": -6.42, "optB88-vdW": -5.81, "RPBE": -3.7}, {"member": "Mo(111)", "note": "In DFT 2 of its 3 starts didn't stay whole, and the lowest of those became MoOBr2* + Br*, so this minimum may be a high and short-lived one, whose energy is no guide to how strongly the face binds it.", "rev-vdW-DF2": -5.64, "r²SCAN+rVV10": -6.11, "optB88-vdW": -5.61, "RPBE": -3.79}, {"member": "Mo(321)", "note": "In DFT 3 of its 5 starts didn't stay whole, and the lowest of those became MoOBr* + 2 Br*, so this minimum may be a high and short-lived one, whose energy is no guide to how strongly the face binds it.", "rev-vdW-DF2": -6.83, "r²SCAN+rVV10": -7.38, "optB88-vdW": -6.71, "RPBE": -4.7}, {"member": "Mo₃Si(110)", "note": "In DFT 1 of its 5 starts didn't stay whole, and the lowest of those became MoOBr2* + Br*, so this minimum may be a high and short-lived one, whose energy is no guide to how strongly the face binds it.", "rev-vdW-DF2": -3.6, "r²SCAN+rVV10": -3.63, "optB88-vdW": -3.53, "RPBE": -1.49}, {"member": "Mo₅Si₃(110)", "rev-vdW-DF2": -3.66, "r²SCAN+rVV10": -3.82, "optB88-vdW": -3.55, "RPBE": -1.78}, {"member": "hexagonal MoSi₂(10-11)", "note": "It moves an atom of the slab by 0.82 Å, so it doesn't simply lie on the face as that was cut. In DFT 3 of its 5 starts didn't stay whole, and the lowest of those became MoOBr2* + Br*, so this minimum may be a high and short-lived one, whose energy is no guide to how strongly the face binds it.", "rev-vdW-DF2": -3.44, "r²SCAN+rVV10": -3.63, "optB88-vdW": -3.42, "RPBE": -1.48}, {"member": "tetragonal MoSi₂(110)", "rev-vdW-DF2": -4.98, "r²SCAN+rVV10": -5.04, "optB88-vdW": -4.89, "RPBE": -2.99}, {"member": "tetragonal MoSi₂(112)", "note": "In DFT 1 of its 4 starts didn't stay whole, and the lowest of those became MoOBr2* + Br*, so this minimum may be a high and short-lived one, whose energy is no guide to how strongly the face binds it.", "rev-vdW-DF2": -3.69, "r²SCAN+rVV10": -4.02, "optB88-vdW": -3.63, "RPBE": -1.96}, {"member": "β-Mo₂N(001)", "rev-vdW-DF2": -5.67, "r²SCAN+rVV10": -6.1, "optB88-vdW": -5.65, "RPBE": -3.6}], "agreement": {"margin": 0.05, "all methods but RPBE": {"on_each_member's_sign": {"agree": 9, "disagree": 0}, "on_each_pair's_order": {"agree": 32, "disagree": 0, "too_close_to_tell": 4}}, "all methods": {"on_each_member's_sign": {"agree": 9, "disagree": 0}, "on_each_pair's_order": {"agree": 31, "disagree": 1, "too_close_to_tell": 4}}, "r²SCAN+rVV10 against rev-vdW-DF2": {"on_each_member's_sign": {"agree": 9, "disagree": 0}, "on_each_pair's_order": {"agree": 33, "disagree": 0, "too_close_to_tell": 3}, "mean_difference": -0.302, "mean_absolute_difference_as_percent_of_the_mean_size": 6.3, "mean_absolute_difference_in_changes_between_members_as_percent_of_their_mean_size": 16.1}, "optB88-vdW against rev-vdW-DF2": {"on_each_member's_sign": {"agree": 9, "disagree": 0}, "on_each_pair's_order": {"agree": 33, "disagree": 0, "too_close_to_tell": 3}, "mean_difference": 0.07, "mean_absolute_difference_as_percent_of_the_mean_size": 1.5, "mean_absolute_difference_in_changes_between_members_as_percent_of_their_mean_size": 3.2}, "RPBE against rev-vdW-DF2": {"on_each_member's_sign": {"agree": 9, "disagree": 0}, "on_each_pair's_order": {"agree": 32, "disagree": 1, "too_close_to_tell": 3}, "mean_difference": 1.99, "mean_absolute_difference_as_percent_of_the_mean_size": 41.3, "mean_absolute_difference_in_changes_between_members_as_percent_of_their_mean_size": 12.7}}}]}